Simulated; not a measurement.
{"formula": "ZnCoO(PO4)", "space_group": "P-1", "property": "band gap and magnetic moments under pressure", "method": {"name": "r²SCAN+U (U = 2.3 eV on Co), from cells of slightly less and more volume with the shape and atoms relaxed, at 0 K", "program": "dft", "known_error": "In our tests of r²SCAN on nine mostly stiff crystals without moments, the gap's dE/d ln V was on average 1.0 eV from the measured one and its dE/dP 7 meV per GPa, though a soft crystal's error per GPa can be many times that, and those tests say nothing of a magnet's slopes."}, "notes": ["The remaining notes are on the crystal's structure and ground state.", "In our tests on oxides, the gap in r²SCAN with a U missed measured ones by 0.5 eV on average, and was about as often too wide as too narrow.", "r²SCAN+U can choose the wrong magnetic order, or give one to a crystal that really has none."], "caution": "Some of these results are doubtful; see the notes after them.", "values": {"gap_slope_with_pressure_meV_per_GPa": null, "gap_slope_with_log_volume_eV": null, "least_direct_gap_slope_with_log_volume_eV": null, "log_moment_slope_with_log_volume": 0.15, "hydrostatic_bulk_modulus_GPa": 112}, "structure": {"cell": {"a": 5.28, "b": 5.418, "c": 6.813, "alpha": 106.87, "beta": 106.44, "gamma": 98.28}, "sites": [["Zn", "2i", 0.2584, 0.634, 0.2439], ["Co", "1a", 0, 0, 0], ["Co", "1b", 0, 0, 0.5], ["P", "2i", 0.3263, 0.6091, 0.7414], ["O", "2i", 0.0948, 0.9313, 0.2538], ["O", "2i", 0.1402, 0.6565, 0.8814], ["O", "2i", 0.2479, 0.7267, 0.5614], ["O", "2i", 0.312, 0.3057, 0.6467], ["O", "2i", 0.3697, 0.2874, 0.1165]], "relaxed_in": "r²SCAN+U (U = 2.3 eV on Co)", "starting_structure": "a calculated one from the Alexandria database"}, "ground_state": {"method": "r²SCAN+U", "program": "dft", "energy_above_hull_meV_per_atom": 66, "band_gap_eV": 1.35, "magnetic_order": "antiferromagnetic", "kind_of_order_is_decided_in_this_method": false}, "notes_on_the_results": {"notes": ["With 2% less and more volume (steps of 0.02 in ln V), and the shape and atoms relaxed, in the same magnetic order, the pressure changes by +2.32 and −2.17 GPa, which is a bulk modulus of 112 GPa. Each 1% of volume changes a by 0.37%, b by 0.28% and c by 0.34%, and the angles too.", "The r²SCAN+U gap changes by +57 meV when squeezed and by −72 meV when stretched. Those make no single slope. The squeezed side alone gives a dE/d ln V of −2.85 eV and the stretched side −3.62, and neither counts as a result.", "The least direct gap changes by +57 meV when squeezed and by −74 meV when stretched. Those make no single slope. The squeezed side alone gives a dE/d ln V of −2.85 eV and the stretched side −3.71, and neither counts as a result.", "The integral of the spin density's size, which is 0.38 μB per atom, changes by −0.28% when squeezed and by +0.34% when stretched, so d ln m/d ln V is 0.15."]}, "run_times": {"this_property": ["r²SCAN+U relaxation in a fixed cell, 11 runs (32 atoms, 120 k-points, spin-polarised): from 42 s (2 steps) to 1.8 min (5 steps) on 16 vCPUs (AMD EPYC), summing to 15 min.", "r²SCAN+U single point with band energies, 3 runs (32 atoms, 120 k-points, spin-polarised): from 40 s (bands at 79 k-points) to 51 s (bands at 76 k-points) on 16 vCPUs, summing to 2.3 min.", "Together these used 4.6 vCPU-hours."]}}